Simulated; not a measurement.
{"formula": "CrSn2F6", "space_group": "C2/c", "property": "Bader charges", "method": {"name": "r²SCAN+U+rVV10 (U = 1 eV on Cr), with Bader's analysis of the density", "program": "our DFT code", "known_error": "In our tests on over 100 crystals, our DFT code's and VASP's mean charges of an element differed by 0.01 e in the median, and by about 0.3 e at most, in perchlorates, where our DFT code's match a calculation with all the electrons."}, "notes": ["A Bader charge is not an oxidation state: in a salt it's usually smaller, and in an alloy it also counts how the atoms share the space.", "Our own script averages the atoms' charges, and gives any maximum of the density on a bond between two like atoms of a non-metal or metalloid to those atoms.", "The values leave out spin–orbit coupling.", "The remaining notes are on the crystal's structure and ground state.", "In our tests on five chlorides and bromides, the gap in r²SCAN with a U was up to 1.5 eV too narrow. We have tested no fluoride, whose gap may be several eV too narrow.", "r²SCAN+U+rVV10 can choose the wrong magnetic order, or give one to a crystal that really has none."], "caution": "The crystal's structure or ground state is in some doubt; see the notes after the results.", "values": {"mean_charges_e": {"Cr": 1.63, "Sn": 1.58, "F": -0.8}, "mean_basin_volumes_Å3": {"Cr": 10.4, "Sn": 20.4, "F": 13.4}}, "structure": {"cell": {"a": 9.343, "b": 11.368, "c": 5.104, "beta": 104.04}, "sites": [["Cr", "4e", 0, 0.0881, 0.25], ["Sn", "8f", 0.1514, 0.3778, 0.0975], ["F", "8f", 0.1121, 0.3264, 0.4668], ["F", "8f", 0.1288, 0.0616, 0.6109], ["F", "8f", 0.1439, 0.1913, 0.0618]], "relaxed_in": "r²SCAN+U+rVV10 (U = 1 eV on Cr)", "starting_structure": "a calculated one from the Alexandria database"}, "ground_state": {"method": "r²SCAN+U+rVV10", "program": "our DFT code", "energy_above_hull_meV_per_atom": 127, "magnetic_order": "ferromagnetic", "kind_of_order_is_decided_in_this_method": false}, "notes_on_the_results": {"notes": ["The remaining notes are on the crystal's structure and ground state.", "The crystal's relaxation moved far from the starting structure.", "The crystal's strongest bonds, judged by their lengths, formed chains before its relaxation, and now form a three-dimensional network.", "The magnetic order is undecided, since the lowest states are too close to rank with confidence.", "The gap depends on the order: in r²SCAN+U+rVV10 and on the same k-points, another state, with opposed spins and no net moment, has a gap that is 0.06 eV wider."]}, "run_times": {"this_property": ["Our DFT code, r²SCAN+U+rVV10 single point with Bader charges (18 atoms, 144 k-points, spin-polarised): 37 s on 16 vCPUs (AMD EPYC)."]}}